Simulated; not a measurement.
{"formula": "CaFe2Al9", "space_group": "P6/mmm", "property": "orbital make-up of the electronic states", "method": {"name": "r²SCAN, with Löwdin's projections of the states", "program": "our DFT code", "known_error": "In our tests on 61 crystals, our DFT code and VASP agreed within 0.05 eV on a centre and 1 point on a share nine times in ten, but another choice of orbitals often changes a share by 10 to 60% of itself, and typically moves a centre by 0.1 eV, or by 0.3 for an early metal's d and 0.7 for a metal's p."}, "notes": ["Our DFT code projects the states on free atoms' orbitals, made orthogonal by Löwdin's method, and our own script averages over energy, so counts and shares are approximate.", "A shell's centre is the mean energy of the middle 80% of its filled states, over all its element's atoms, and its marks are the means around their 10% and 90% points. Its count includes its share of the bonds, so a formally empty shell has one too.", "Energies are from the Fermi level, and states are counted down to −12 eV, or −17 for Al 3p. A shell may have gaps between its marks, so its centre is a mean and needn't be a level. Weight in a distant band can pull a mark far out, and the centre too.", "Densities of states are of both spins, and are converged to about 5%, except beside narrow peaks and in dips. Those at the Fermi level are averaged over about 0.1 eV, so beside a steep edge they take in its tail.", "The rest of the states lies in shells that aren't named, such as most elements' outer s, or in no orbital, as between the atoms. Most metals' empty p shells aren't projected on, so their neighbours' counts and shares take in part of that weight.", "The empty d shell of Ca is projected on for the shares, and not for the counts.", "The d shell of Ca is wide enough to take in part of the neighbours' states, so its weight at the Fermi level can be too high.", "The remaining notes are on the crystal's structure and ground state.", "r²SCAN puts the magnetic metals Cr, Fe and Co too low in energy beside many of their compounds, so one that has been made can seem unstable, most of all where that element is among its competing phases.", "r²SCAN can give a metal moments that are too large, or that the real one lacks, and can choose the wrong order."], "values": {"filled_shells": {"Fe 3d": {"electrons_per_atom": 7.2, "centre_eV": -2.04, "lower_mark_eV": -3.7, "upper_mark_eV": -0.7}, "Al 3p": {"electrons_per_atom": 2.2, "centre_eV": -3.56, "lower_mark_eV": -7.8, "upper_mark_eV": -0.8}}, "states_at_the_fermi_level_per_eV_per_atom": 0.13, "mean_states_per_eV_per_atom_in_ranges_from_the_fermi_level": {"−1.5 to 0 eV": 0.51, "−0.3 to 0 eV": 0.19, "0 to 0.3 eV": 0.11, "0 to 1.5 eV": 0.38}, "shares_at_the_fermi_level_percent": {"Al 3p": 50, "Fe 3d": 32, "Ca 3d": 5, "the rest": 13}, "states_at_the_fermi_level_per_eV_per_atom_of_its_element": {"Ca 3d": 0.079, "Fe 3d": 0.26, "Al 3p": 0.09}}, "structure": {"cell": {"a": 8.009, "c": 3.702}, "sites": [["Ca", "1a", 0, 0, 0], ["Fe", "2c", "1/3", "2/3", 0], ["Al", "3f", 0.5, 0, 0], ["Al", "6m", 0.2093, 0.4186, 0.5]], "relaxed_in": "r²SCAN", "starting_structure": "a calculated one from the Alexandria database"}, "ground_state": {"method": "r²SCAN", "program": "our DFT code", "energy_above_hull_meV_per_atom": 19, "magnetic_order": "antiferromagnetic"}, "notes_on_the_results": {"notes": ["Within 1.5 eV of the Fermi level the density of states, per eV and atom and averaged over about 0.1 eV, is highest (0.81) at the lower end of that range. Within 1.5 eV of the Fermi level it is lowest (0.11) at +0.20 eV."]}, "run_times": {"this_property": ["Our DFT code, r²SCAN single point with density of states, 2 runs (12 atoms, 250 k-points, 1,800-point k-mesh for the density of states, spin-polarised): 49 to 60 s each on 16 vCPUs (AMD EPYC).", "Of these, the runs added for the analysis of the shells (methods run: r²SCAN) used 16 vCPU-minutes.", "Of these, the runs added for the analysis of the Fermi level (methods run: r²SCAN) used 13 vCPU-minutes.", "A calculation may also rest on runs that weren't added for it."]}}